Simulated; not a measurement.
{"formula": "Sr2CoTaO6", "space_group": "Fm-3m", "property": "point defect", "of": {"defect": "Sr on Ta's site"}, "method": {"name": "r²SCAN supercell at one k-point, searched from several starting structures in PBEsol, corrected for its size, and set against HSE06's band edges", "program": "VASP 6.6.1, with our DFT code for the band edges and the permittivity, and pydefect 0.10.1 for the correction"}, "notes": ["This method has missed carriers that trap themselves on low-spin Co in its oxides, so it may miss one on Co here, and a level near a band edge may in truth be deeper.", "The remaining notes are on the crystal's structure and ground state.", "The gap in r²SCAN is typically 20 to 30% too narrow, by our tests."], "caution": "Some of these results are doubtful; see the notes after them.", "values": {"host_band_gap_eV": 3.98, "stable_charges": [0, -1, -2, -3], "further_charges_may_be_stable": true, "transition_levels": [{"charges": "0/-1", "above_valence_band_eV": null, "below_conduction_band_eV": null}, {"charges": "-1/-2", "above_valence_band_eV": null, "below_conduction_band_eV": null}, {"charges": "-2/-3", "above_valence_band_eV": null, "below_conduction_band_eV": null}], "formation_energy_with_fermi_level_at_valence_band_top_eV": {"0": null, "-1": null, "-2": null, "-3": 10.6}, "formation_energy_with_fermi_level_in_mid_gap_eV": null, "growth_for_these_energies": {"favours_the_defect": "most", "chemical_potentials_from_elements_at_0_K_eV": {"Sr": -5.05, "Ta": -9.64}, "in_equilibrium_with": ["O₂ gas at 1000 K and 1 bar", "solid Sr₄CoTaO₈ (structure by analogy)", "solid Sr₅Co₄O₁₂ from the Materials Project"]}, "opposite_growth": {"chemical_potentials_from_elements_at_0_K_eV": {"Sr": -3.95, "Ta": -6.08}, "in_equilibrium_with": ["elemental Co", "solid Sr₅Ta₄O₁₅ from the Materials Project", "solid Co₃O₄ from the Materials Project"], "adds_to_formation_energy_eV": 2.46}, "unpaired_electrons": {"0": 1, "-1": 2, "-2": 1, "-3": 0}}, "structure": {"cell": {"a": 7.765}, "sites": [["Sr", "8c", 0.25, 0.25, 0.25], ["Co", "4a", 0, 0, 0], ["Ta", "4b", 0.5, 0.5, 0.5], ["O", "24e", 0.2461, 0, 0]], "relaxed_in": "r²SCAN", "starting_structure": "a calculated one from the Open Quantum Materials Database"}, "ground_state": {"method": "r²SCAN", "program": "our DFT code", "energy_above_hull_meV_per_atom": 0, "magnetic_order": "none"}, "notes_on_the_results": {"notes": ["Charges from +1 to −3 were calculated, in a supercell of 60 atoms whose images lie 9.5 Å apart. There, at one mean-value k-point, away from Γ, VASP relaxed 17 defect structures with PBEsol, and then, with r²SCAN, the best at each charge that the defect held. A relaxation stops, often at its first step in the second functional, once it is predicted to gain under 4 meV more in the first or 8 meV in the second, and that gain is counted. One that runs out of steps may have up to 50 meV left. The size correction (after Kumagai and Oba) uses a static permittivity of 21.", "Aligned by the mean electrostatic potential, HSE06's valence-band top lies 1.56 eV below r²SCAN's, and its conduction-band bottom 0.79 eV above r²SCAN's, whose gap is 1.62 eV with the supercell's settings. These values leave out spin–orbit coupling, which narrows the ground state's gap by 0.03 eV. Unless it is said below, a deep level stays put while those edges move, so its depth changes by that edge's shift.", "It isn't clear whether one of its orbitals shifts with a band edge from r²SCAN to HSE06, which leaves its donor level, its acceptor level, its formation energy, its level (−1/−2) and its level (−2/−3) unsettled.", "At a charge of −3, it has 6 O at 2.19 Å, where Ta had 6 O at 1.97 Å. At a charge of −2, with one unpaired electron and 71% of the atoms' spin on six Co, it has 6 O at 2.20 Å, where Ta had 6 O at 1.97 Å. At a charge of −1, with two unpaired electrons and 69% of the atoms' spin on six Co, it has 6 O at 2.20 Å, where Ta had 6 O at 1.97 Å. At a charge of 0, with one unpaired electron and 70% of the atoms' spin on six Co, it has 6 O at 2.21 Å, where Ta had 6 O at 1.97 Å.", "At a charge of −2 the defect can capture a hole from the valence-band top, which frees 2.17 eV. Its luminescence isn't settled, since its level (−1/−2) turns on whether one of its orbitals moves with a band edge, which is in doubt, so these numbers are only for information. The atoms then move, by 0.8 amu^½ Å in mass-weighted distance, and give 0.22 eV to phonons, so the emission peaks at 1.95 eV. Of that relaxation, 0.20 eV is the correction for the cell's size, mostly for the ions' polarisation beyond it. The motion and its forces are only those within the cell. They relax too little within the cell for the phonons' energy to be told from noise, but by a classical estimate the band is 0.25 eV wide at half its height at 300 K. As it came, that energy is 62 meV, for a Huang–Rhys factor of 3.6, which is only for information. The two states' parabolas cross 4.3 eV up, which is the classical barrier to capture without light. Any error in HSE06's gap passes into these energies.", "These further numbers aren't settled. A state at a charge of +1 isn't counted, since a carrier is too loosely held for this method to be trusted on its energy. If it is counted, then by r²SCAN's own states, at +1, 0, −1, −2 and −3, (+1/0) lies 0.11 eV above the valence-band top. A carrier in a wide orbital is counted from its band edge there, and moves with it from r²SCAN to HSE06. The energy of so spread a hole depends on the cell. At its one k-point, the perfect crystal's highest filled level lies 0.01 eV below the valence-band top.", "These numbers aren't settled, and are only for information. With the Fermi level at the valence-band top, the formation energy came out at 4.26 eV at a charge of 0, 6.06 eV at −1 and 8.23 eV at −2. Counted from the valence-band top, the runs put the level (0/−1) at 1.80 eV, the level (−1/−2) at 2.17 eV and the level (−2/−3) at 2.37 eV. In mid-gap the formation energy came out at 4.07 eV.", "O₂ is taken as no richer than at 1000 K and 1 bar, and all else is at 0 K. With the Fermi level less than 0.45 eV below the conduction-band bottom its energy is below zero, so it would form until it had pushed the Fermi level back.", "Each charge's spin was chosen at a k-point that splits degenerate levels, and in PBEsol unless another came close there, so a higher one may be the true one. Only the nearest neighbours are listed, so longer bonds may be left out. The host's Co may turn high-spin beside a defect, which wasn't sought, so lower states may have been missed. HSE06 may make the gap of a non-magnetic compound of Co far too wide, as it does pyrite's by over 1 eV, so levels may lie nearer one edge or both than is given. The edges' error also passes into the formation energies of charged states, and of those with a shallow or localised carrier."], "on_the_method": {"known_error": "This sort of defect wasn't checked systematically, but donors' levels deeper than 0.1 eV were 0.4 eV from measured ones on average, and anion vacancies' 0.6 eV; formation energies were 0.5 eV off for Schottky and Frenkel pairs, nearly all in halides, and a like calculation of neutral oxygen vacancies was 0.8 eV off."}}, "run_times": {"this_property": ["Our DFT code, r²SCAN single point (10 atoms, 5×5×5 k-mesh): 5 s on 4 vCPUs (AMD EPYC).", "Our DFT code, HSE06 single point with band energies (10 atoms, 5×5×5 k-mesh, bands at 1 k-point): 11 s on 16 vCPUs (AMD EPYC).", "Our DFT code, r²SCAN single point with band energies (10 atoms, 6×6×6 k-mesh, bands at 4 k-points): 6 s on 4 vCPUs (AMD EPYC).", "Our DFT code, r²SCAN DFPT Γ-point phonons, permittivity and Born charges with their ground state (10 atoms, 5×5×5 k-mesh, further k-points of its own for the field's response): 27 s on 16 vCPUs (AMD EPYC).", "pydefect, finite-size charge corrections, 26 runs: 2 to 3 s each on 4 vCPUs (AMD EPYC), summing to 73 s.", "Its runs, timed or not, include those on the perfect crystal, and any on an element, but not those behind its hull of competing phases."]}}